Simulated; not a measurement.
{"formula": "ZnSnSbAs", "space_group": "Cc", "property": "dielectric response", "method": {"name": "r²SCAN perturbation theory for the field, and r²SCAN+rVV10 finite displacements for the vibrations, at 0 K", "program": "dft", "known_error": "In our tests against measurements, in r²SCAN, electronic permittivities were typically 5% off (81 crystals)."}, "notes": ["The remaining notes are on the crystal's structure and ground state.", "The ground state's two gaps alone don't show whether spin–orbit coupling has inverted the bands.", "With spin–orbit coupling a gap in r²SCAN+rVV10 is usually too narrow, unless the bands are inverted, so it needn't be nearer the real one than the gap without."], "caution": "Some of these results are doubtful; see the notes after them.", "values": {"static_permittivity": null, "electronic_permittivity": null, "ionic_permittivity": null, "refractive_index": null, "principal_refractive_indices": null, "birefringence": null, "reflectance_below_the_gap": null, "electronic_polarisability_Å3_per_formula_unit": null, "static_permittivity_tensor": null, "electronic_permittivity_tensor": null, "born_charges_e": null, "infrared_active_frequencies_cm-1": null, "permittivity_that_each_adds": null, "other_optical_frequencies_cm-1": null, "highest_polar_longitudinal_frequency_cm-1": null}, "structure": {"cell": {"a": 8.575, "b": 8.574, "c": 7.418, "beta": 125.18}, "sites": [["Zn", "4a", 0, 0.1393, 0], ["Sn", "4a", 0.025, 0.3851, 0.5], ["Sb", "4a", 0.1249, 0.1114, 0.7507], ["As", "4a", 0.1498, 0.3632, 0.2494]], "relaxed_in": "r²SCAN+rVV10", "starting_structure": "a calculated one from the Open Quantum Materials Database"}, "ground_state": {"method": "r²SCAN+rVV10", "program": "dft", "energy_above_hull_meV_per_atom": 12, "magnetic_order": "none"}, "notes_on_the_results": {"notes": ["The numbers that follow are only as calculated, and are too unsure to count as results. In r²SCAN+rVV10 the least direct gap is only 0.18 eV, which is too small for us to rely on the response to a field.", "Electronic permittivity ε∞, with the ions held: 15.92 along b, and from 14.47 to 18.29 in the plane of a and c, with a mean of 16.23. Well below the gap and above the vibrations, the mean gives a refractive index of 4.028, and the birefringence is 0.472. The least direct gap is only 0.18 eV in r²SCAN, whose gaps are usually too narrow, so the electronic permittivity and the figures that follow from it may be too large. In our tests r²SCAN's ε∞ was 7% above measurement in GaAs, but 29% in Cu₂O, whose band edge has d states.", "Born charges in e, as means over directions: Zn +1.78, Sn +2.06, Sb −1.57 (principal values −2.12, −1.49 and −1.10), As −2.26 (principal values −2.54, −2.26 and −1.99).", "Static permittivity, with the ions free and the cell held: 17.6 along b, and from 16.2 to 20.1 in the plane of a and c, with a mean of 18.0. Of the 1.75 that the ions add to the mean permittivity, 0.32 comes from the vibration at 223 cm⁻¹ (kinetic energy 63% As and 36% Sn), 0.31 from that at 237 cm⁻¹ (55% As and 44% Zn) and 0.21 from that at 229 cm⁻¹ (61% As, 22% Zn and 17% Sn). The lowest vibration that adds 0.1 or more is at 194 cm⁻¹ (53% Zn and 43% Sb), and adds 0.17. The polar vibrations' mean frequency, weighted by what each adds and taken over inverse squares, is 202 cm⁻¹. That leaves out those under 79 cm⁻¹, which together add only 0.06.", "Optical vibrations at Γ, without the longitudinal shift, run from 54 to 237 cm⁻¹, and number 21. The lowest optical vibration's kinetic energy is 35% Sb, 30% Sn, 23% Zn and 12% As, and the highest one's 55% As and 44% Zn. With the field that a long polar wave brings, the highest frequency in any direction is 245 cm⁻¹.", "Spin–orbit coupling more than halves the gap in r²SCAN+rVV10, so these values, which leave it out, may be far off.", "The remaining notes are on the crystal's structure and ground state.", "In r²SCAN+rVV10, a gap as narrow as this crystal's is often half the real one, or less."]}, "run_times": {"this_property": ["r²SCAN+rVV10 finite-difference Γ-point phonons with their ground state (8 atoms, 180 k-points): 3.2 min on 16 vCPUs (AMD EPYC).", "r²SCAN DFPT permittivity and Born charges with their ground state (8 atoms, 180 k-points, 891-point k-mesh for the density and further k-points of its own for the field's response): 3.6 min on 16 vCPUs (AMD EPYC).", "Together these used 1.8 vCPU-hours."]}}